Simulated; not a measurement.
{"formula": "Rb3Pa2S5Cl2", "space_group": "I4/mmm", "property": "band gap", "method": {"name": "HSE06, without phonons or spin–orbit coupling", "program": "dft", "known_error": "We have no test on such magnets, and in our tests on four magnetic dioxides of actinides HSE06 missed the measured gap by 0.3 eV on average."}, "notes": ["Whether the gap is direct is judged in the zone of the magnetic cell, which is twice as large as the crystal's primitive cell and folds its bands.", "HSE06 with spin–orbit coupling isn't set up here for magnets.", "Spin–orbit coupling, which is left out, splits a partly filled f shell, and may change this gap markedly.", "The remaining notes are on the crystal's structure and ground state.", "Few compounds of Pa have been made, so a missing competing phase is likelier than usual.", "A partly filled 5f shell has several states in r²SCAN, and a calculation can end in one that is up to 0.1 eV per atom above the lowest, with another gap and another ranking of the magnetic orders.", "r²SCAN puts the filled 5f levels of protactinium too high and the empty ones too low, which can close a gap.", "r²SCAN+rVV10 can give a metal moments that are too large, or that the real one lacks, and can choose the wrong order."], "caution": "Some of these results are doubtful; see the notes after them.", "structure": {"cell": {"a": 5.281, "c": 27.049}, "sites": [["Rb", "2a", 0, 0, 0], ["Rb", "4e", 0, 0, 0.1809], ["Pa", "4e", 0, 0, 0.4032], ["S", "2b", 0, 0, 0.5], ["S", "8g", 0, 0.5, 0.0999], ["Cl", "4e", 0, 0, 0.3014]], "relaxed_in": "r²SCAN+rVV10", "starting_structure": "a calculated one from the Alexandria database"}, "values": {"band_gap_eV": 1.01, "gap_type": "indirect", "least_direct_gap_eV": 1.05, "band_gap_with_spin_orbit_eV": null, "sizes_of_the_largest_moments_within_atomic_spheres_μB": {"Pa": 0.9}}, "ground_state": {"method": "r²SCAN+rVV10", "program": "dft", "energy_above_hull_meV_per_atom": 64, "band_gap_eV": 0.0, "band_gap_with_spin_orbit_eV": 0.0, "magnetic_order": "antiferromagnetic"}, "notes_on_the_results": {"notes": ["HSE06's state is the lower of two that were found with the d or f orbitals filled differently, by 16 meV per atom.", "HSE06's run for the gap ends with other moments than the ground state's: the net moment per formula unit goes from 0.00 to 1.00 μB.", "The structure was relaxed as a metal's, since r²SCAN+rVV10 leaves it no gap.", "The remaining notes are on the crystal's structure and ground state.", "The ground state's moments on protactinium are the spins alone, without the orbital moments that spin–orbit coupling brings. The real moments on protactinium, and their order, may be quite different, or they may vanish."]}, "run_times": {"this_property": ["HSE06 single point with band energies, 3 runs (24 atoms, 15 k-points, bands at 7 k-points, spin-polarised): 12 to 73 min each on 32 vCPUs (Intel Xeon), summing to 2.1 h.", "PBEsol+U single point, 2 runs (24 atoms, 6 k-points, spin-polarised): 50 s to 1.8 min each on 4 vCPUs (Intel Xeon).", "PBEsol+U search for the lowest filling of the orbitals (24 atoms, 6 k-points, spin-polarised, light settings): 25 min on 4 vCPUs (Intel Xeon).", "Together these used 69 vCPU-hours."]}}